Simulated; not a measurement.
{"formula": "CsAgTiF6", "space_group": "P312", "property": "spin–orbit splittings at the band edges", "method": {"name": "r²SCAN with spin–orbit coupling", "program": "dft", "known_error": "In our tests on 11 semiconductors with no atom heavier than tellurium, r²SCAN's split-off energies were typically 5% under the measured ones (in Carrier and Wei, arXiv:cond-mat/0403409), while its gaps are usually too narrow, and its spin splittings have had only one test against measurement (Sakano et al., arXiv:1205.3005)."}, "notes": ["The bands, and so the gap, were made self-consistent with spin–orbit coupling, with no atom moved.", "Coordinates of k are in the reciprocal axes of the conventional cell.", "The remaining notes are on the crystal's structure and ground state.", "r²SCAN puts Cu's and Ag's filled d levels too high, so such a compound's gap is typically 1 to 2 eV too narrow, and can close."], "structure": {"cell": {"a": 6.003, "c": 5.948}, "sites": [["Cs", "1a", 0, 0, 0], ["Ag", "1d", "1/3", "2/3", 0.5], ["Ti", "1f", "2/3", "1/3", 0.5], ["F", "6l", 0.4197, 0.0687, 0.681]], "relaxed_in": "r²SCAN", "starting_structure": "a calculated one from the Alexandria database"}, "values": {"r²SCAN_gap_without_the_coupling_eV": 3.02, "r²SCAN_gap_with_the_coupling_eV": 2.9, "valence_top_at": "near k = (0, 0, 0.25)", "conduction_bottom_at": "Γ", "valence_spin_splitting_meV": 3, "conduction_spin_splitting_meV": 0, "conduction_spin_splitting_coefficient_α_eV_Å": "under 0.05"}, "ground_state": {"method": "r²SCAN", "program": "dft", "energy_above_hull_meV_per_atom": 30, "magnetic_order": "none"}, "notes_on_the_results": {"notes": ["Without the coupling, the conduction edge at Γ has three levels within 150 meV. With it, the second pair of levels there lies 140 meV higher than the first, and the third 164 meV higher. The closest fit to one threefold level has a split-off energy of 34 meV. That doesn't count as a value, since unrelated levels can fit so small an energy by chance.", "Without the coupling, the valence edge isn't a threefold level that lies clear of the other bands, so it gets no split-off energy.", "Spins at the valence edge: the band's two branches lie 3.3 meV apart. The edge is a valley away from the k-points at which time reversal makes them meet, so it has no linear coefficient.", "Spins at the conduction edge: the band's two branches lie within 1 meV of each other. Near Γ they have no splitting that is linear in k, or one with a coefficient under 0.05 eV Å. The fit gives about 0.025, which is too small to be resolved here.", "The remaining notes are on the crystal's structure and ground state.", "The crystal's relaxation began in space group C2 with 9 atoms in the primitive cell, and ended within 0.03 Å of the higher symmetry of space group P312."]}, "run_times": {"this_property": ["r²SCAN+SOC single point with band energies (9 atoms, 60 k-points, with a search for the band edges over many further k-points): 31 s on 16 vCPUs (Intel Xeon)."]}}